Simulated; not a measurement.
{"formula": "C24H30F8N2O6", "space_group": "P-1", "property": "electric field gradients and quadrupole couplings", "method": {"name": "r²SCAN+rVV10", "program": "dft", "known_error": "In our tests on 74 crystals, 83 quadrupole couplings of various elements lay typically 10% from the measured ones, and within 25% four times in five, though small ones can be far off."}, "notes": ["The gradients are for atoms at rest. Vzz is the tensor's principal value of largest size. A coupling is the size of eQVzz/h, for the isotope's tabulated quadrupole moment Q (Stone, IAEA, INDC(NDS)-0833, 2021). A site's number counts its element's sites in the structure's order.", "Our tests had no ²H, and no ¹⁴N in a molecule. Where water or a CH₃, NH₃ or NH₄ group turns, a measured coupling is an average, and can be far smaller.", "The remaining notes are on the crystal's structure and ground state.", "In a crystal of molecules, the gap in r²SCAN+rVV10 was typically 35 to 45% narrower than by G₀W₀ in our tests."], "caution": "Some of these results are doubtful; see the notes after them.", "structure": {"cell": {"a": 8.779, "b": 9.552, "c": 9.578, "alpha": 117.36, "beta": 104.53, "gamma": 102.81}, "sites": [["C", "2i", 0.0263, 0.3, 0.2829], ["C", "2i", 0.0596, 0.4796, 0.3274], ["C", "2i", 0.1454, 0.0922, 0.2076], ["C", "2i", 0.2183, 0.3545, 0.9354], ["C", "2i", 0.2387, 0.2291, 0.8011], ["C", "2i", 0.2938, 0.0588, 0.1692], ["C", "2i", 0.2823, 0.5184, 0.9699], ["C", "2i", 0.2683, 0.7594, 0.5126], ["C", "2i", 0.3177, 0.2641, 0.7064], ["C", "2i", 0.3617, 0.5557, 0.8767], ["C", "2i", 0.3837, 0.4298, 0.7409], ["C", "2i", 0.4153, 0.8768, 0.6859], ["H", "2i", -0.052, 0.5093, 0.3404], ["H", "2i", 0.0258, -0.0156, 0.104], ["H", "2i", 0.0361, 0.2955, 0.3973], ["H", "2i", 0.1042, 0.7861, 0.8162], ["H", "2i", 0.0792, 0.4913, 0.2237], ["H", "2i", 0.1538, 0.1001, 0.3274], ["H", "2i", 0.1653, 0.3273, 0.0149], ["H", "2i", 0.1678, 0.8104, 0.5096], ["H", "2i", 0.2799, 0.9295, 0.1376], ["H", "2i", 0.2967, 0.0662, 0.0586], ["H", "2i", 0.3103, 0.7532, 0.4118], ["H", "2i", 0.3765, 0.8791, 0.787], ["H", "2i", 0.461, 0.3678, 0.5443], ["H", "2i", 0.4587, 1.0068, 0.7133], ["H", "2i", 0.4928, 0.5804, 0.6672], ["O", "2i", 0.1488, 0.2478, 0.2237], ["O", "2i", 0.2065, 0.5943, 0.4838], ["O", "2i", 0.4487, 0.1813, 0.3166], ["N", "2i", 0.4713, 0.4663, 0.656], ["F", "2i", 0.1838, 0.0672, 0.7621], ["F", "2i", 0.2694, 0.6483, 0.0999], ["F", "2i", 0.3375, 0.1372, 0.5795], ["F", "2i", 0.4239, 0.7188, 0.9189]], "relaxed_in": "r²SCAN+rVV10", "starting_structure": "a measured one from the Crystallography Open Database"}, "values": {"sites": {"C1": {"Vzz_1e21_V_per_m2": 3.64, "asymmetry": 0.05}, "C2": {"Vzz_1e21_V_per_m2": 3.61, "asymmetry": 0.14}, "C3": {"Vzz_1e21_V_per_m2": 3.65, "asymmetry": 0.14}, "C4": {"Vzz_1e21_V_per_m2": 0.66, "asymmetry": 0.8}, "C5": {"Vzz_1e21_V_per_m2": 4.3, "asymmetry": 0.71}, "C6": {"Vzz_1e21_V_per_m2": 3.9, "asymmetry": 0.1}, "C7": {"Vzz_1e21_V_per_m2": 4.31, "asymmetry": 0.69}, "C8": {"Vzz_1e21_V_per_m2": 3.62, "asymmetry": 0.13}, "C9": {"Vzz_1e21_V_per_m2": 4.93, "asymmetry": 0.11}, "C10": {"Vzz_1e21_V_per_m2": 4.93, "asymmetry": 0.11}, "C11": {"Vzz_1e21_V_per_m2": 1.69, "asymmetry": 0.98}, "C12": {"Vzz_1e21_V_per_m2": 4.06, "asymmetry": 0.12}, "H1": {"Vzz_1e21_V_per_m2": 2.6, "asymmetry": 0.09, "isotope": "2H", "quadrupole_coupling_size_MHz": 0.179, "highest_NQR_line_MHz": 0.139}, "H2": {"Vzz_1e21_V_per_m2": 2.6, "asymmetry": 0.08, "isotope": "2H", "quadrupole_coupling_size_MHz": 0.179, "highest_NQR_line_MHz": 0.138}, "H3": {"Vzz_1e21_V_per_m2": 2.62, "asymmetry": 0.08, "isotope": "2H", "quadrupole_coupling_size_MHz": 0.181, "highest_NQR_line_MHz": 0.139}, "H4": {"Vzz_1e21_V_per_m2": 2.63, "asymmetry": 0.07, "isotope": "2H", "quadrupole_coupling_size_MHz": 0.181, "highest_NQR_line_MHz": 0.139}, "H5": {"Vzz_1e21_V_per_m2": 2.61, "asymmetry": 0.08, "isotope": "2H", "quadrupole_coupling_size_MHz": 0.18, "highest_NQR_line_MHz": 0.139}, "H6": {"Vzz_1e21_V_per_m2": 2.62, "asymmetry": 0.08, "isotope": "2H", "quadrupole_coupling_size_MHz": 0.181, "highest_NQR_line_MHz": 0.14}, "H7": {"Vzz_1e21_V_per_m2": 2.85, "asymmetry": 0.11, "isotope": "2H", "quadrupole_coupling_size_MHz": 0.197, "highest_NQR_line_MHz": 0.153}, "H8": {"Vzz_1e21_V_per_m2": 2.61, "asymmetry": 0.07, "isotope": "2H", "quadrupole_coupling_size_MHz": 0.181, "highest_NQR_line_MHz": 0.139}, "H9": {"Vzz_1e21_V_per_m2": 2.59, "asymmetry": 0.09, "isotope": "2H", "quadrupole_coupling_size_MHz": 0.179, "highest_NQR_line_MHz": 0.138}, "H10": {"Vzz_1e21_V_per_m2": 2.6, "asymmetry": 0.07, "isotope": "2H", "quadrupole_coupling_size_MHz": 0.179, "highest_NQR_line_MHz": 0.138}, "H11": {"Vzz_1e21_V_per_m2": 2.59, "asymmetry": 0.07, "isotope": "2H", "quadrupole_coupling_size_MHz": 0.179, "highest_NQR_line_MHz": 0.137}, "H12": {"Vzz_1e21_V_per_m2": 2.65, "asymmetry": 0.08, "isotope": "2H", "quadrupole_coupling_size_MHz": 0.183, "highest_NQR_line_MHz": 0.141}, "H13": {"Vzz_1e21_V_per_m2": 3.4, "asymmetry": 0.19, "isotope": "2H", "quadrupole_coupling_size_MHz": 0.235, "highest_NQR_line_MHz": 0.187}, "H14": {"Vzz_1e21_V_per_m2": 2.64, "asymmetry": 0.09, "isotope": "2H", "quadrupole_coupling_size_MHz": 0.183, "highest_NQR_line_MHz": 0.141}, "H15": {"Vzz_1e21_V_per_m2": 3.45, "asymmetry": 0.2, "isotope": "2H", "quadrupole_coupling_size_MHz": 0.238, "highest_NQR_line_MHz": 0.191}, "O1": {"Vzz_1e21_V_per_m2": -18.8, "asymmetry": 0.89, "isotope": "17O", "quadrupole_coupling_size_MHz": 11.7, "highest_NQR_line_MHz": 3.14}, "O2": {"Vzz_1e21_V_per_m2": -19.2, "asymmetry": 0.86, "isotope": "17O", "quadrupole_coupling_size_MHz": 11.9, "highest_NQR_line_MHz": 3.21}, "O3": {"Vzz_1e21_V_per_m2": -19.0, "asymmetry": 0.83, "isotope": "17O", "quadrupole_coupling_size_MHz": 11.8, "highest_NQR_line_MHz": 3.19}, "N": {"Vzz_1e21_V_per_m2": -8.7, "asymmetry": 0.37, "Vzz_axis": "at 80° to the line to its nearest atom, an H", "isotope": "14N", "quadrupole_coupling_size_MHz": 4.3, "highest_NQR_line_MHz": 3.62}, "F1": {"Vzz_1e21_V_per_m2": 28.2, "asymmetry": 0.14}, "F2": {"Vzz_1e21_V_per_m2": 28.1, "asymmetry": 0.14}, "F3": {"Vzz_1e21_V_per_m2": 28.4, "asymmetry": 0.1}, "F4": {"Vzz_1e21_V_per_m2": 28.3, "asymmetry": 0.09}}}, "ground_state": {"method": "r²SCAN+rVV10", "program": "dft", "energy_above_hull_meV_per_atom": 324, "magnetic_order": "none"}, "notes_on_the_results": {"notes": ["By Löwdin's projections, N's p orbital along the axis of Vzz holds 1.70 electrons, and the two across it 1.27 each on average. These counts move charge from anions to cations, so they compare only between sites with like neighbours, and to about 0.03 electron. In our tests such counts followed large changes of a gradient, but not always those of about 10%.", "Where the asymmetry is near 1, Vzz's sign and axis say little.", "The remaining notes are on the crystal's structure and ground state.", "The crystal's relaxation moved far from the starting structure.", "Its volume ends 9% smaller than in the measured structure from which it began. The calculation leaves out thermal and zero-point expansion."]}, "run_times": {"this_property": ["r²SCAN+rVV10 single point with electric field gradients (70 atoms, 64 k-points): 23 s on 16 vCPUs (AMD EPYC).", "r²SCAN+rVV10 single point (70 atoms, 64 k-points): 57 s on 16 vCPUs (Intel Xeon).", "Together these used 21 vCPU-minutes."]}}